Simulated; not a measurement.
{"formula": "MoRu5Ga4", "space_group": "P4/mmm", "property": "electric field gradients and quadrupole couplings", "method": {"name": "r²SCAN", "program": "dft", "known_error": "In our tests on 74 crystals, 83 quadrupole couplings of various elements lay typically 10% from the measured ones, and within 25% four times in five, though small ones can be far off."}, "notes": ["The gradients are for atoms at rest. Vzz is the tensor's principal value of largest size. A coupling is the size of eQVzz/h, for the isotope's tabulated quadrupole moment Q (Stone, IAEA, INDC(NDS)-0833, 2021). A site's number counts its element's sites in the structure's order."], "caution": "Some of these results are doubtful; see the notes after them.", "structure": {"cell": {"a": 3.006, "c": 15.177}, "sites": [["Mo", "1a", 0, 0, 0], ["Ru", "1d", 0.5, 0.5, 0.5], ["Ru", "2h", 0.5, 0.5, 0.1046], ["Ru", "2h", 0.5, 0.5, 0.3012], ["Ga", "2g", 0, 0, 0.2071], ["Ga", "2g", 0, 0, 0.4017]], "relaxed_in": "r²SCAN", "starting_structure": "a calculated one from the Alexandria database"}, "values": {"sites": {"Mo": {"Vzz_1e21_V_per_m2": 6.07, "asymmetry": 0.0, "isotope": "95Mo", "quadrupole_coupling_size_MHz": 3.23, "highest_NQR_line_MHz": 0.968}, "Ru1": {"Vzz_1e21_V_per_m2": -0.7, "asymmetry": 0.0, "isotope": "101Ru", "quadrupole_coupling_size_MHz": 7.78, "highest_NQR_line_MHz": 2.34}, "Ru2": {"Vzz_1e21_V_per_m2": -0.89, "asymmetry": 0.0, "isotope": "101Ru", "quadrupole_coupling_size_MHz": 9.87, "highest_NQR_line_MHz": 2.96}, "Ru3": {"Vzz_1e21_V_per_m2": 0.18, "asymmetry": 0.0, "isotope": "101Ru", "quadrupole_coupling_size_MHz": 2.03, "highest_NQR_line_MHz": 0.61}, "Ga1": {"Vzz_1e21_V_per_m2": -0.66, "asymmetry": 0.0, "Vzz_axis": "along c", "isotope": "69Ga", "quadrupole_coupling_size_MHz": 2.73, "highest_NQR_line_MHz": 1.37}, "Ga2": {"Vzz_1e21_V_per_m2": -0.05, "asymmetry": 0.0, "Vzz_axis": "along c", "isotope": "69Ga", "quadrupole_coupling_size_MHz": 0.187, "highest_NQR_line_MHz": 0.094}}}, "ground_state": {"method": "r²SCAN", "program": "dft", "energy_above_hull_meV_per_atom": 63, "magnetic_order": "none"}, "notes_on_the_results": {"notes": ["At Ga2, a coarser mesh of k-points changes the gradient by 33%.", "By Löwdin's projections, Ga1's p orbital along the axis of Vzz holds 0.78 electrons, and the two across it 0.73 each on average; Ga2's p orbital along the axis of Vzz holds 0.72 electrons, and the two across it 0.72 each on average. These counts move charge from anions to cations, so they compare only between sites with like neighbours, and to about 0.03 electron. In our tests an imbalance of under 0.2 electron followed the gradient poorly.", "At Mo, Ru1, Ru2 and Ru3, a coarser mesh of k-points may change the gradient by up to a quarter, or by 0.04 × 10²¹ V/m² where it is small."]}, "run_times": {"this_property": ["r²SCAN single point with electric field gradients (10 atoms, 2,888 k-points): 18 s on 16 vCPUs (AMD EPYC).", "r²SCAN single point with electric field gradients (10 atoms, 1,350 k-points): 35 s on 4 vCPUs (AMD EPYC).", "r²SCAN single point (10 atoms, 676 k-points): 24 s on 4 vCPUs (AMD EPYC).", "Together these used 8.7 vCPU-minutes."]}}